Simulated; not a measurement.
{"subject": "a clean grain boundary", "material": "Mo (bcc)", "boundary": "Σ3 (110)/(114)[1-10] asymmetric tilt boundary", "method": "Plane-wave PAW DFT in our DFT code, at 0 K, without vibrations or spin–orbit coupling. The cell is a periodic bicrystal of 39 atoms, with two equivalent boundaries about 15 Å apart. r²SCAN relaxed its atoms (to 0.01 eV/Å, from a shaken start in place of the program's test for saddles) and its third vector, with the other two held at r²SCAN's bulk lattice. The boundary's energy is the bicrystal's excess over the perfect crystal, on the same k-points in the plane. The work of separation is the energy to part one boundary into two faces in the same repeat, so it has no plastic work and no larger reconstruction. The faces are as the cut leaves them, and may keep part of the boundary. r²SCAN relaxed the faces on a coarser mesh, and their energy is on the bicrystal's. The values in PBEsol and RPBE are single points on r²SCAN's structures, scaled evenly to each method's own bulk volume. The bicrystal's mesh has 160 k-points, a Gaussian smearing of 0.15 eV is extrapolated to none, and the smooth cutoff's middle is 450 eV in r²SCAN, 450 eV in PBEsol and 450 eV in RPBE. The search for lower electronic states was on for these energies.", "search": "Potentials only proposed the structures. 2,206 trials, many with annealing, varied the grains' slide and the boundary's number of atoms, in repeats of up to 3 coincidence cells. Most ran on the learned potential NEP89, and the learned potential PET-MAD ranked the best. The first two searches, which were independent, ended on the same energy. r²SCAN relaxed 2 candidates, and this is the lowest that ended soundly, or the simplest within 0.003 J/m² plus 0.7% of it. The cut is the weakest that the potential found among 17 flat and wavy ones.", "lab_check": "This sort missed its lab check, of clean boundaries in metals. The median of three of our higher-energy boundaries stood for a polycrystal. The energies were measured hot, and ours are at 0 K. Works of separation are unchecked.", "our_tests": "These are of samples from all our crystals. Of 62 boundaries searched again, about three times as long and from other seeds, 4 fell by 3 to 5% in energy and no other by over 1%. In 30, grains 1.7 times as thick changed the energy by 1.3% on average (at most 6.5%), and the excess volume by 0.03 Å (10% of its mean). Relaxing 13 again, with no symmetry and the program's own tolerances and test for saddles, left 12 within 0.5%, while one grain of the other transformed. On six, VASP's r²SCAN was within 3% of our DFT code's in the work of separation, and in the energy within 4%, or 0.003 J/m² for a twin of 0.02.", "geometry": {"disorientation_deg": 60.0, "lower_grain's_directions": {"x": "[1-10]", "y": "[00-1]"}, "r²SCAN_lattice_constants_A": [3.151, 3.151, 3.151], "in_series": ["the misorientation of the (111) twin, on other planes through [1-10], at 35.3° (the plane's inclination to (111))"]}, "boundary_energy_J_m2": {"r²SCAN": 1.728, "PBEsol": 1.671, "RPBE": 1.528}, "work_of_separation_J_m2": {"r²SCAN": 4.64, "PBEsol": 4.93, "RPBE": 4.02}, "agreement": "The methods agree on the sign of the boundary's energy, and span 12% of r²SCAN's value. The methods agree on the sign of the work of separation, and span 20% of r²SCAN's value.", "r²SCAN_form": {"about": "A bond joins atoms within 3.8 Å. An atom is disturbed if its nearest shells, of twelve or more atoms, lie, as a root mean square, over a tenth of the shortest bond from their places in either grain. A hole's radius is the distance from its middle to the nearest nucleus. Counts are for one boundary.", "excess_volume_A3_per_A2": 0.22, "repeat_in_coincidence_cells": 1, "repeat's_area_A2": 21.1, "the_boundary's_plane_is": "no mirror or glide plane", "disturbed_atoms_per_nm2": 33.2, "net_bonds_missing_per_nm2": 19.0, "bonds_cut_in_separation_per_nm2": 42.7, "shortest_distances_A": {"bicrystal": {"Mo–Mo": 2.47}, "bulk": {"Mo–Mo": 2.73}}, "roomiest_hole's_radius_A": {"bicrystal": 2.13, "bulk": 1.76}}, "r²SCAN_sites": {"about": "The 7 most disturbed of the boundary's unlike sites, and then the bulk's.", "columns": ["element", "height_over_the_boundary_A", "in_each_repeat", "bonds", "shortest_bond_A", "mean_bond_A", "voronoi_volume_A3", "bader_charge_e"], "rows": [["Mo", 0.27, 1, 11, 2.47, 2.78, 15.3, -0.21], ["Mo", -1.8, 1, 12, 2.47, 2.83, 15.4, -0.14], ["Mo", 0.72, 1, 14, 2.72, 2.98, 17.5, 0.09], ["Mo", -1.6, 1, 14, 2.72, 2.94, 16.8, 0.08], ["Mo", -1.65, 1, 13, 2.67, 2.94, 17.2, 0.05], ["Mo", 1.55, 1, 13, 2.63, 2.92, 16.7, 0.05], ["Mo", 2.26, 1, 13, 2.54, 2.88, 15.6, -0.04], ["Mo", "bulk", null, 14, 2.73, 2.91, 15.6, 0.0]]}, "r²SCAN_other_forms": [{"repeat_in_coincidence_cells": 2, "boundary_energy_J_m2": 1.785, "excess_volume_A3_per_A2": 0.22}], "r²SCAN_structure": {"about": "The relaxed bicrystal, in Cartesian Å. One boundary lies at z = 14.70, and the other at about -2.", "cell": [[4.456, 0.0, 0.0], [2.228, 4.726, 0.0], [-2.228, -0.461, 29.405]], "atoms": ["Mo 2.23 1.59 1.89", "Mo 0.00 0.00 1.89", "Mo 4.46 3.15 1.90", "Mo 4.46 1.57 4.11", "Mo 2.23 3.15 4.11", "Mo 2.23 0.00 4.13", "Mo 4.46 3.15 6.34", "Mo 0.00 0.00 6.35", "Mo 2.23 1.57 6.35", "Mo 2.23 0.00 8.57", "Mo 4.46 1.57 8.58", "Mo 2.23 3.15 8.58", "Mo 2.23 1.58 10.79", "Mo 0.00 0.00 10.80", "Mo 4.46 3.14 10.81", "Mo 2.23 0.04 12.90", "Mo 0.00 1.54 13.06", "Mo 2.23 3.11 13.11", "Mo 4.46 3.41 14.97", "Mo 2.23 1.39 15.42", "Mo 2.23 3.98 16.25", "Mo 0.00 1.83 16.96", "Mo 2.23 -0.21 17.73", "Mo 2.23 2.40 18.44", "Mo 0.00 0.30 19.21", "Mo 4.46 2.91 19.92", "Mo 2.23 0.83 20.69", "Mo 2.23 3.44 21.41", "Mo 0.00 1.35 22.18", "Mo 4.46 3.96 22.89", "Mo 2.23 1.87 23.66", "Mo 0.00 -0.25 24.37", "Mo 0.00 2.43 25.14", "Mo 2.23 0.28 25.85", "Mo 2.23 2.88 26.68", "Mo 0.00 0.85 27.13", "Mo 2.23 1.16 29.00", "Mo 0.00 2.72 29.04", "Mo 2.23 4.23 29.20"]}, "run_times": ["search for the boundary's low forms, on the learned potential NEP89 (in LAMMPS) and the learned potential PET-MAD, 2 runs: 280 to 285 s each on 16 vCPUs (AMD EPYC).", "r²SCAN relaxation of the bulk, in our DFT code (1 atoms): 12 s on 16 vCPUs (AMD EPYC).", "r²SCAN relaxation of one form of the boundary, with single points of it and of the perfect crystal, in our DFT code, 2 runs (39 to 70 atoms): 197 to 248 s each on 16 vCPUs (AMD EPYC).", "r²SCAN single points of the bicrystal and the perfect crystal, in our DFT code, 2 runs (39 to 70 atoms): 615 to 853 s each on 16 vCPUs (AMD EPYC).", "search for the weakest cut, on the learned potential PET-MAD (39 atoms): 29 s on 16 vCPUs (AMD EPYC).", "r²SCAN relaxation and single point of the cleaved cell, in our DFT code (39 atoms): 359 s on 16 vCPUs (AMD EPYC).", "PBEsol relaxation of the bulk, in our DFT code (1 atoms): 13 s on 16 vCPUs (AMD EPYC).", "PBEsol single points of the bicrystal and the perfect crystal, in our DFT code (39 atoms): 542 s on 16 vCPUs (AMD EPYC).", "PBEsol single point of the cleaved cell, in our DFT code (39 atoms): 161 s on 16 vCPUs (AMD EPYC).", "RPBE relaxation of the bulk, in our DFT code (1 atoms): 13 s on 16 vCPUs (AMD EPYC).", "RPBE single points of the bicrystal and the perfect crystal, in our DFT code (39 atoms): 589 s on 16 vCPUs (AMD EPYC).", "RPBE single point of the cleaved cell, in our DFT code (39 atoms): 158 s on 16 vCPUs (AMD EPYC)."]}